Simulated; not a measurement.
{"formula": "WO3", "space_group": "Pbcm", "property": "surface energy and band edges", "of": {"face": "(1 1 0)", "termination": "half a plane of W2O4, with 2 O at 0.83 Å beneath it as cut"}, "method": {"name": "r²SCAN on a slab", "program": "dft"}, "notes": ["The cut leaves half of one plane on each side, and a face that ends in a whole plane can have very different values.", "The cut breaks 12.5 W–O (1.78 to 2.16 Å) bonds per nm², for the two new faces together.", "The slab is bare and stoichiometric. A learned potential (PET-OMat) chose its cut and starting positions, from which r²SCAN relaxed it, with its middle held.", "The values leave out spin–orbit coupling.", "The remaining notes are on the crystal's structure and ground state.", "The gap in r²SCAN is typically 20 to 30% too narrow, by our tests."], "caution": "Some of these results are doubtful; see the notes after them.", "values": {"surface_energy_J_per_m2": null, "ionisation_energy_eV": null, "electron_affinity_eV": null}, "structure": {"cell": {"a": 3.907, "b": 7.673, "c": 7.45}, "sites": [["W", "4d", 0.0608, 0.0298, 0.25], ["O", "4a", 0, 0, 0], ["O", "4d", 0.0076, 0.2598, 0.25], ["O", "4d", 0.4906, 0.5132, 0.25]], "relaxed_in": "r²SCAN", "starting_structure": "a calculated one from the Materials Project", "slab": {"atoms": 96, "thickness_A": 20.9, "surface_cell": {"a": 7.45, "b": 8.61, "gamma": 90.0}}}, "ground_state": {"method": "r²SCAN", "program": "dft", "energy_above_hull_meV_per_atom": 0, "magnetic_order": "none"}, "notes_on_the_results": {"notes": ["More than 3.5 Å below the face, neighbouring atoms move 0.5 Å against each other as the slab relaxes, so it may no longer be a piece of this crystal. So its figures are unreliable, and none is given as a value."], "on_the_method": {"known_error": "None applies, since it gives no value."}}, "run_times": {"this_property": ["The learned potential PET-OMat, first guess at the structure, which DFT may not use (16 atoms): 7 s on 4 vCPUs (AMD EPYC).", "The learned potential PET-OMat, screening and relaxations of candidate slabs, 3 runs (at most 128 atoms): from 2.1 min (1 face) to 13 min (12 faces) on 16 vCPUs (Intel Xeon), summing to 23 min.", "r²SCAN relaxation in a fixed cell, 5 runs (cell with vacuum): from 21 s (32 atoms, 15 k-points, 8 steps) to 1.9 min (96 atoms, 6 k-points, 8 steps) on 16 vCPUs (Intel Xeon), summing to 3.8 min.", "r²SCAN single point, 6 runs: from 4 s (16 atoms, 63 k-points) to 18 s (32 atoms, 18 k-points, cell with vacuum) on 4 vCPUs (AMD EPYC), summing to 61 s.", "r²SCAN single point, 3 runs (9 k-points, cell with vacuum): from 12 s (80 atoms) to 80 s (96 atoms) on 16 vCPUs, summing to 1.8 min.", "r²SCAN single point with band energies, 2 runs (9 k-points, bands at 16 k-points, cell with vacuum): 56 s (80 atoms) and 78 s (96 atoms) on 16 vCPUs.", "r²SCAN single point with band energies, 2 runs (16 atoms, bands at 1 k-point): 5 s (54 k-points) and 5 s (32 k-points) on 4 vCPUs (AMD EPYC).", "HSE06 single point with band energies (16 atoms, 54 k-points, bands at 1 k-point): 23 s on 16 vCPUs (Intel Xeon).", "HSE06 single point (48 atoms, 4 k-points, cell with vacuum): 55 s on 16 vCPUs (Intel Xeon).", "Together these used 8.7 vCPU-hours.", "These runs were for 3 cuts of its faces together."]}}